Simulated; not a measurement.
{"formula": "Mg2Au4AlSn", "space_group": "R-3m", "property": "plasma frequency and Fermi velocity", "method": {"name": "r²SCAN", "program": "The DFT code and BoltzTraP2 26.3.1", "known_error": "In our tests on 28 metals, its plasma frequencies missed the measured ones by 13% in the median and were mostly too high, most of all in the magnets Fe and FeSn, at 1.7 and 2.6 times the measured."}, "notes": ["BoltzTraP2 interpolated the bands from 1030 irreducible k-points. The sums over the Fermi surface are at 300 K, without spin–orbit coupling. The plasma frequency is Drude's, unscreened. All electrons are taken to have one mean free path λ, which isn't calculated. Correlations that make electrons heavier are left out."], "structure": {"cell": {"a": 4.629, "c": 23.426}, "sites": [["Mg", "6c", 0, 0, 0.2484], ["Au", "6c", 0, 0, 0.1137], ["Au", "6c", 0, 0, 0.3644], ["Al", "3a", 0, 0, 0], ["Sn", "3b", 0, 0, 0.5]], "relaxed_in": "r²SCAN", "starting_structure": "a calculated one from the Alexandria database"}, "values": {"plasma_frequency_eV": 6.53, "rms_fermi_velocity_1e5_m_per_s": 10.6, "resistivity_times_mean_free_path_1e-16_ohm_m2": 12.6, "lowest_plasma_frequency_eV": 6.44, "highest_plasma_frequency_eV": 6.57, "resistivity_times_mean_free_path_along_best_axis_1e-16_ohm_m2": 12.5, "resistivity_times_mean_free_path_along_worst_axis_1e-16_ohm_m2": 12.9}, "ground_state": {"method": "r²SCAN", "program": "dft", "energy_above_hull_meV_per_atom": 75, "magnetic_order": "none"}, "notes_on_the_results": {"notes": ["The plasma frequency is 6.57 eV in the ab plane and 6.44 along c, with a root mean square of 6.53. On their own k-mesh, these sums have 0.26 states per eV and atom at the Fermi level.", "The resistivity times λ is 12.5 × 10⁻¹⁶ Ω m² in the ab plane and 12.9 along c, with a harmonic mean of 12.6."]}, "run_times": {"this_property": ["r²SCAN single point with band energies, 2 runs (8 atoms, 338 k-points): 15 s (bands at 58 k-points) and 21 s (bands at 144 k-points) on 4 vCPUs (AMD EPYC).", "r²SCAN single point with band energies, 5 runs (8 atoms, 338 k-points): from 14 s (bands at 396 k-points) to 21 s (bands at 1,030 k-points) on 16 vCPUs (AMD EPYC), summing to 83 s.", "BoltzTraP2, band interpolation and Boltzmann transport, 4 runs (8 atoms, 6 bands): from 15 s (58 irreducible k-points) to 23 s (1,030 irreducible k-points) on 4 vCPUs (AMD EPYC), summing to 74 s.", "Together these used 29 vCPU-minutes."]}}